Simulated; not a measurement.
{"formula": "C10H8N6Se2Zn", "space_group": "Cmce", "property": "relaxed structure and formation energy", "method": {"name": "r²SCAN+rVV10", "program": "dft", "known_error": "On molecular and organic crystals with hydrogen in our tests, none with a Hubbard U, it put 14 formation energies 0.1 eV per atom below their measured enthalpies, and made volumes 5% too small, on average. Its competing phases and elements may have used any of our builds. Put on one zero, their energies agreed within 0.13 meV per atom in nine of ten, but about one magnetic run in fifty ended in another state."}, "notes": ["The hull is built from a list of measured and predicted phases of these elements, in the same method. Most of those were relaxed by a learned potential and then loosely by DFT, which in a few left the potential's cell as it was.", "The formation energy leaves out zero-point energy, which matters with so much hydrogen.", "An organic compound can lie far above the hull and still keep, since its bonds change only over high barriers.", "The groups are judged by their atoms' distances, and leave out bonds to metals.", "A label such as C1 counts that element's sites, in the structure's order.", "Our list of phases has no other structure of this formula, so none was compared.", "The gap in r²SCAN+rVV10 is typically 20 to 30% too narrow, by our tests."], "structure": {"cell": {"a": 9.405, "b": 15.651, "c": 8.78}, "sites": [["Zn", "4a", 0, 0, 0], ["C", "8e", 0.25, 0.0254, 0.25], ["C", "8e", 0.25, 0.1962, 0.25], ["C", "8f", 0, 0.1194, 0.7293], ["C", "16g", 0.1728, 0.15, 0.1445], ["N", "8f", 0, 0.1021, 0.86], ["N", "16g", 0.1672, 0.0645, 0.1482], ["H", "8e", 0.25, 0.2654, 0.25], ["H", "8e", 0.25, 0.4563, 0.25], ["H", "16g", 0.1129, 0.1814, 0.0553], ["Se", "8f", 0, 0.1435, 0.5339]], "relaxed_in": "r²SCAN+rVV10", "before_relaxation": {"source": "a measured one from the Crystallography Open Database", "space_group": "Cmce", "cell": {"a": 9.402, "b": 16.715, "c": 8.789}, "sites": [["Zn", "4a", 0, 0, 0], ["C", "8e", 0.25, 0.0254, 0.25], ["C", "8e", 0.25, 0.1849, 0.25], ["C", "8f", 0, 0.1213, 0.7334], ["C", "16g", 0.174, 0.142, 0.1445], ["N", "8f", 0, 0.0947, 0.8548], ["N", "16g", 0.1681, 0.0616, 0.1471], ["H", "8e", 0.25, 0.2417, 0.25], ["H", "8e", 0.25, 0.4685, 0.25], ["H", "16g", 0.124, 0.1699, 0.0671], ["Se", "8f", 0, 0.1595, 0.5466]]}}, "values": {"formation_energy_eV_per_atom": 0.043, "energy_above_hull_meV_per_atom": 270, "cohesive_energy_eV_per_atom": 4.83, "band_gap_eV": 2.23, "gap_is_direct": false, "least_direct_gap_eV": 2.31, "density_g_per_cm3": 2.24, "volume_Å3_per_atom": 11.97, "magnetic_order": "none", "covalent_groups_of_non_metals_per_formula_unit": {"C4H4N2": 2, "CNSe": 2}, "dimensions_of_bonding": 2, "is_polar": false, "nearest_neighbours_Å": {"C–H": 1.08, "C–N": 1.18, "C–Se": 1.76, "Zn–N": 2.02}, "neighbours": {"Zn": "6 N (2 at 2.02 and 4 at 2.28 Å, the nearest two 180° apart) [ZnN₆ octahedron, uneven bonds]", "C1": "1 H at 1.08 Å and 2 N at 1.33 Å (N–C–N 125°)", "C2": "1 H at 1.08 Å and 2 C at 1.38 Å (C–C–C 117°)", "C3": "1 N at 1.18 Å and 1 Se at 1.76 Å (N–C–Se 179°)", "C4": "1 H at 1.08 Å, 1 N at 1.34 Å and 1 C at 1.38 Å (N–C–C 122°)", "N1": "1 C at 1.18 Å and 1 Zn at 2.02 Å (C–N–Zn 141°)", "N2": "2 C at 1.33 and 1.34 Å (117° apart) and 1 Zn at 2.28 Å", "H1, H2 and H3": "1 C at 1.08 Å", "Se": "1 C at 1.76 Å"}, "lowest_mixture_of_other_formulas": [{"formula": "C3H6N6", "space_group": "P2_1/c", "share_of_atoms": 0.463, "formation_energy_eV_per_atom": -0.23}, {"formula": "C", "share_of_atoms": 0.278}, {"formula": "Zn(NH3)2Se4", "space_group": "P2_1", "share_of_atoms": 0.161, "formation_energy_eV_per_atom": -0.381, "structure_is_from": "the Materials Project"}, {"formula": "NH3", "space_group": "P2_13", "share_of_atoms": 0.049, "formation_energy_eV_per_atom": -0.365, "structure_is_from": "the Materials Project"}, {"formula": "ZnSe", "space_group": "F-43m", "share_of_atoms": 0.049, "formation_energy_eV_per_atom": -0.828, "structure_is_from": "the Materials Project"}], "energy_above_that_mixture_meV_per_atom": 270}, "measured": ["Measured at 200 K: a = 9.402 Å, b = 16.715 Å and c = 8.789 Å (Boeckmann et al., Acta Crystallographica E, 2011; COD 2230907). The relaxed volume is 6.4% smaller. In the measured cell, the relaxed fractional coordinates put every atom but H within 0.29 Å of its measured place, and every H within 0.40 Å. A measured place of H is often rough, above all where it was found with X-rays, which hardly see H and put it too near the atom that it is bonded to. One C atom's nearest N in the measured crystal lies at 1.16 Å, and in the relaxed one those two lie 1.18 Å apart. Either the calculation or the measurement may be at fault, since published coordinates are often much less sure than the cell."], "notes_on_the_results": {"notes": ["DFT reaches this structure both by itself and after a learned potential has taken the relaxation's first steps. No distortion of lower symmetry was looked for, except any that an order of spins or orbitals brings, so the crystal may be unstable against one.", "Its volume ends 6% smaller and its cell's b ends 6% shorter than in the measured structure from which it began. The calculation leaves out thermal and zero-point expansion.", "The strongest bonds, judged by their lengths, form layers, and the shortest contact between those is H–Se at 2.94 Å. Between atoms other than H it is C–C at 3.73 Å.", "The formation energy is relative to hcp Zn, graphite, N₂ molecules, H₂ molecules and trigonal Se.", "No moments survive from a start with parallel spins.", "The band gap is indirect, from the zone-boundary point k = (0, 0, 0.5) to Γ. The least direct gap lies at a point near k = (0, 0, 0.2). Here k is in the reciprocal axes of the conventional cell."]}, "run_times": {"relaxation_and_ground_state": ["The learned potential PET-MAD, first guess at the structure, which DFT may not use (54 atoms): 37 s on 4 vCPUs (AMD EPYC).", "r²SCAN+rVV10 single point, 2 runs (54 atoms, 16 k-points, spin-polarised): 14 to 16 s each on 16 vCPUs (AMD EPYC).", "r²SCAN+rVV10 relaxation, 5 runs (54 atoms): from 11 s (16 k-points, 2 steps) to 32 s (16 k-points, 11 steps) on 16 vCPUs (AMD EPYC), summing to 1.7 min.", "r²SCAN+rVV10 single point with band energies, 2 runs (54 atoms, 16 k-points): 21 s (bands at 47 k-points) and 25 s (bands at 59 k-points) on 16 vCPUs (AMD EPYC).", "Together these used 50 vCPU-minutes."]}}